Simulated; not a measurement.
{"formula": "Nb4VO12", "space_group": "P1", "property": "effective masses", "method": {"name": "r²SCAN+U without spin–orbit coupling or phonons, as the bare bands' conductivity masses, averaged over each edge's carriers at 300 K", "program": "The DFT code and BoltzTraP2 26.3.1"}, "notes": ["A carrier's mass is the harmonic mean over directions.", "The distance to the next band is the least at one k-point, among the states within 0.1 eV of the edge.", "A density-of-states mass is that of one band with both spins which would hold as many carriers.", "The moments are held in their order, which a real crystal may have lost at 300 K. Another order, even of nearly the same energy, can halve or double a heavy mass.", "Values are capped at 50 mₑ. A heavier mass is only rough, and the interpolation's noise can make it far too light.", "The calculated cell is nearly 2 copies of a smaller one. That folds the bands, so the next band can be the same one, brought from another wavevector.", "These masses can depend strongly on the U, and with the same U two codes differed by a quarter in one of our tests. Real carriers in such a crystal may hop as small polarons, which are left out.", "The remaining notes are on the crystal's structure and ground state.", "r²SCAN+U can choose the wrong magnetic order, or give one to a crystal that really has none.", "A U can give moments to a compound with one d electron that really has none, as it does the metal SrVO₃, and VO₂, whose ions really pair."], "caution": "Some of these results are doubtful; see the notes after them.", "structure": {"cell": {"a": 5.077, "b": 5.553, "c": 7.65, "alpha": 84.78, "beta": 89.57, "gamma": 89.77}, "sites": [["Nb", "1a", 0, 0, 0], ["Nb", "1a", 0.0281, 0.0197, 0.4678], ["Nb", "1a", 0.4912, 0.4861, -0.0023], ["Nb", "1a", 0.527, 0.4879, 0.4773], ["V", "1a", 0.5348, 0.8896, 0.6993], ["O", "1a", 0.1333, 0.0171, 0.2374], ["O", "1a", 0.199, 0.332, 0.9365], ["O", "1a", 0.2557, 0.7513, 0.5562], ["O", "1a", 0.3251, 0.8538, 0.9037], ["O", "1a", 0.3516, 0.195, 0.5736], ["O", "1a", 0.4026, 0.5247, 0.2507], ["O", "1a", 0.6138, 0.5598, 0.7466], ["O", "1a", 0.7076, 0.2201, 0.0409], ["O", "1a", 0.7238, 0.8267, 0.4611], ["O", "1a", 0.8135, 0.7272, 0.0452], ["O", "1a", 0.8427, 0.0223, 0.7367], ["O", "1a", 0.8497, 0.338, 0.4424]], "relaxed_in": "r²SCAN+U (U = 1 eV on V)", "starting_structure": "a calculated one from the Materials Project"}, "values": {"electron_mass_mₑ": 4.9, "electron_masses_by_direction_mₑ": {"along c": 2.7, "normal to the ac plane": 5.8, "at 2° from a": 14}, "electron_density_of_states_mass_mₑ": 3.6, "effective_density_of_conduction_states_at_300_K_per_cm3": 1.7e+20, "distance_to_the_next_conduction_band_of_its_spin_eV": 0.2, "distance_to_the_conduction_bottom_of_the_other_spin_eV": 0.37, "hole_mass_mₑ": 16, "hole_masses_by_direction_mₑ": {"at 40° from b": 6.5, "at 5° from the normal to the ab plane": 38, "at 40° from a": "over 50"}, "hole_density_of_states_mass_mₑ": 10, "effective_density_of_valence_states_at_300_K_per_cm3": 8.5e+20, "distance_to_the_next_valence_band_of_its_spin_eV": 1.03, "distance_to_the_valence_top_of_the_other_spin_eV": 1.1}, "ground_state": {"method": "r²SCAN+U", "program": "dft", "energy_above_hull_meV_per_atom": 49, "magnetic_order": "ferromagnetic", "kind_of_order_is_decided_in_this_method": false}, "notes_on_the_results": {"notes": ["Holes: 6.52 mₑ at 40° from b, 37.7 at 5° from the normal to the ab plane and 74 at 40° from a, with a harmonic mean of 15.5. Their density-of-states mass, that of one band with both spins which would hold as many carriers as all their valleys do, is 10.5 mₑ. At the edge's own wavevector, the next band of its spin lies 1.35 eV lower. Among the states within 0.1 eV of the edge, that vertical distance falls to about 1.03 eV. The other spin's edge lies about 1.10 eV lower.", "The gap of these bands, 1.58 eV, is well under HSE06's, 3.06, but HSE06 can overstate the gaps of such compounds, so either may be the nearer.", "The remaining notes are on the crystal's structure and ground state.", "The magnetic order is undecided, since the lowest states are too close to rank with confidence.", "The gap depends on the order: in r²SCAN+U and on the same k-points, another state, with opposed spins and no net moment, has a gap that is 0.07 eV wider."], "on_the_method": {"known_error": "We have no test on magnets or on bands as narrow as its electrons' and holes', whose masses depend strongly on the functional and the U, and whose real carriers often hop as small polarons."}}, "run_times": {"this_property": ["r²SCAN+U single point with band energies, 5 runs (17 atoms, 196 k-points, spin-polarised): from 27 s (bands at 2 k-points) to 72 s (bands at 320 k-points) on 16 vCPUs (AMD EPYC), summing to 4.7 min.", "BoltzTraP2, band interpolation and Boltzmann transport (17 atoms, 4 bands, 394 irreducible k-points): 4 s on 4 vCPUs (AMD EPYC).", "Together these used 75 vCPU-minutes."]}}